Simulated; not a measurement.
{"formula": "YMnAl", "space_group": "Pnma", "property": "orbital make-up of the electronic states", "method": {"name": "r²SCAN, with Löwdin's projections of the states", "program": "our DFT code", "known_error": "In our tests on 61 crystals, our DFT code and VASP agreed within 0.05 eV on a centre and 1 point on a share nine times in ten, but another choice of orbitals often changes a share by 10 to 60% of itself, and typically moves a centre by 0.1 eV, or by 0.3 for an early metal's d and 0.7 for a metal's p."}, "notes": ["Our DFT code projects the states on free atoms' orbitals, made orthogonal by Löwdin's method, and our own script averages over energy, so counts and shares are approximate.", "A shell's centre is the mean energy of the middle 80% of its filled states, over all its element's atoms, and its marks are the means around their 10% and 90% points. Its count includes its share of the bonds, so a formally empty shell has one too.", "Energies are from the Fermi level, and states are counted down to −12 eV, or −17 for Y 4d and Al 3p. A shell may have gaps between its marks, so its centre is a mean and needn't be a level. Weight in a distant band can pull a mark far out, and the centre too.", "Densities of states are of both spins, and are converged to about 5%, except beside narrow peaks and in dips. Those at the Fermi level are averaged over about 0.1 eV, so beside a steep edge they take in its tail.", "The rest of the states lies in shells that aren't named, such as most elements' outer s, or in no orbital, as between the atoms. Most metals' empty p shells aren't projected on, so their neighbours' counts and shares take in part of that weight.", "The d shell of Y is wide enough to take in part of the neighbours' states, so its weight in the filled states and at the Fermi level can be too high.", "The remaining notes are on the crystal's structure and ground state.", "r²SCAN can give a metal moments that are too large, or that the real one lacks, and can choose the wrong order.", "r²SCAN's large moments on Mn made several metals' volumes over 5% too large in our tests."], "caution": "The crystal's structure or ground state is in some doubt; see the notes after the results.", "values": {"filled_shells": {"Y 4d": {"electrons_per_atom": 2.1, "centre_eV": -1.8, "lower_mark_eV": -4.9, "upper_mark_eV": -0.3}, "Mn 3d": {"electrons_per_atom": 5.5, "centre_eV": -3.32, "lower_mark_eV": -4.0, "upper_mark_eV": -1.3}, "Al 3p": {"electrons_per_atom": 2.8, "centre_eV": -1.89, "lower_mark_eV": -4.3, "upper_mark_eV": -0.5}}, "states_at_the_fermi_level_per_eV_per_atom": 0.33, "mean_states_per_eV_per_atom_in_ranges_from_the_fermi_level": {"−1.5 to 0 eV": 0.77, "−0.3 to 0 eV": 0.57, "0 to 0.3 eV": 0.33, "0 to 1.5 eV": 0.93}, "shares_at_the_fermi_level_percent": {"Y 4d": 40, "Mn 3d": 27, "Al 3p": 23, "the rest": 10}, "states_at_the_fermi_level_per_eV_per_atom_of_its_element": {"Y 4d": 0.4, "Mn 3d": 0.26, "Al 3p": 0.23}}, "structure": {"cell": {"a": 7.133, "b": 4.545, "c": 7.903}, "sites": [["Y", "4c", -0.0004, 0.25, 0.2053], ["Mn", "4c", 0.3215, 0.25, 0.9235], ["Al", "4c", 0.2095, 0.25, 0.5926]], "relaxed_in": "r²SCAN", "starting_structure": "a calculated one from the Open Quantum Materials Database"}, "ground_state": {"method": "r²SCAN", "program": "our DFT code", "energy_above_hull_meV_per_atom": 48, "magnetic_order": "antiferromagnetic"}, "notes_on_the_results": {"notes": ["Within 1.5 eV of the Fermi level the density of states, per eV and atom and averaged over about 0.1 eV, is highest (1.52) at +0.80 eV. Within 1.5 eV of the Fermi level it is lowest (0.26) at +0.10 eV.", "The remaining notes are on the crystal's structure and ground state.", "The crystal lies 48 meV per atom above another structure of this formula, one from the Materials Project in space group Imma.", "Against the structure on which the magnetic orders were first compared, the lowest one's relaxation shifts atoms by up to 0.13 Å."]}, "run_times": {"this_property": ["Our DFT code, r²SCAN single point with density of states (12 atoms, 200 k-points, 1,215-point k-mesh for the density of states, spin-polarised): 3.0 min on 16 vCPUs (Intel Xeon)."]}}